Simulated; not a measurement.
{"formula": "Li2In", "space_group": "Cmcm", "property": "surface energy and work function", "of": {"face": "(0 1 0)", "terminations": ["Li, with Li at 0.16 Å beneath it as cut", "LiIn, with LiIn at 1.76 Å beneath it as cut"]}, "method": {"name": "r²SCAN on a slab", "program": "dft", "known_error": "In our r²SCAN tests, work functions were 0.2 eV too low on average and up to 0.7 (37 faces of 16 crystals), and five elements' mean surface energies within 21% of measurement; compounds' are untested."}, "notes": ["The surface stress is rough: in our test on one face of a metal, it went from 0.8 to 1.9 N/m with the mesh and the thickness.", "The cut breaks 31.3 Li–In (2.82 to 3.28 Å) and 17.9 Li–Li (2.82 to 2.90 Å) bonds per nm², for the two new faces together.", "The slab's two sides differ, so its energy and stress are their means, and any pair of numbers is in the order of the terminations.", "The slab is bare and stoichiometric. A learned potential (PET-OMat) chose its cut and starting positions, from which r²SCAN relaxed it, with its middle held. A reconstruction may have been missed, and no other thickness was tried."], "caution": "The crystal's structure or ground state is in some doubt; see the notes after the results.", "structure": {"cell": {"a": 4.736, "b": 9.968, "c": 4.724}, "sites": [["Li", "4c", 0, 0.0895, 0.25], ["Li", "4c", 0, 0.7422, 0.25], ["In", "4c", 0, 0.4132, 0.25]], "relaxed_in": "r²SCAN", "starting_structure": "a calculated one from the Materials Project", "slab": {"atoms": 18, "thickness_A": 15.0, "surface_cell": {"a": 4.74, "b": 4.72, "gamma": 90.0}}}, "values": {"mean_surface_energy_J_per_m2": 0.77, "work_function_eV": [2.77, 3.65], "mean_tensile_surface_stress_averaged_over_directions_N_per_m": 0.4, "outer_atoms_move_out_from_slab_middle_A": [{"Li": -0.06}, {"Li": 0.23, "In": 0.01}]}, "ground_state": {"method": "r²SCAN", "program": "dft", "energy_above_hull_meV_per_atom": 0, "magnetic_order": "none"}, "notes_on_the_results": {"notes": ["Another cut of this face gives 0.79 J/m², as the mean of its two sides.", "The remaining notes are on the crystal's structure and ground state.", "Learned potentials relaxed some other structures of this formula and put them higher, and DFT didn't calculate them, so one may still be lower."]}, "run_times": {"this_property": ["The learned potential PET-OMat, first guess at the structure, which DFT may not use (6 atoms): 7 s on 4 vCPUs (AMD EPYC).", "The learned potential PET-OMat, screening and relaxations of candidate slabs, 3 runs (at most 112 atoms): from 24 s (1 face) to 3.0 min (14 faces) on 16 vCPUs (Intel Xeon), summing to 3.9 min.", "r²SCAN relaxation in a fixed cell, 4 runs (cell with vacuum, 4 steps): from 11 s (18 atoms, 64 k-points) to 38 s (36 atoms, 32 k-points) on 16 vCPUs (AMD EPYC), summing to 94 s.", "r²SCAN single point, 8 runs: from 8 s (6 atoms, 2,016 k-points) to 39 s (36 atoms, 72 k-points, cell with vacuum) on 16 vCPUs, summing to 2.2 min.", "Together these used 2.1 vCPU-hours.", "These runs were for 4 cuts of its faces together."]}}